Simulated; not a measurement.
{"formula": "Y2C3", "space_group": "I-43d", "property": "optical response and colour of a metal", "method": {"name": "r²SCAN", "program": "dft", "known_error": "In our tests on 21 metals, its reflectance near 633 nm missed the measured one by 4 percentage points in the median, but by 19 to 28 in copper, TiN and AuAl₂, and in an earlier test by 38 in VN."}, "notes": ["The spectrum is that of independent particles, without local fields or spin–orbit coupling. The free electrons' damping isn't calculated, but taken as 0.1 eV. The transitions between bands are smeared by 0.1 eV, and their lifetimes, which would smooth peaks and dips, are left out.", "A reflectance is a flat surface's at normal incidence, and the colour is that of its mirror reflection in daylight. They and ε are means over polarisations. The film is free-standing and has that mean ε, and the sunlight is AM1.5G. The sphere is far smaller than the wavelength, and a value for a range is a mean over photon energy. The dip is the lowest clear local minimum from 390 to 750 nm, and its place is only rough."], "caution": "Some of these results are doubtful; see the notes after them.", "structure": {"cell": {"a": 8.243}, "sites": [["Y", "16c", 0.0501, 0.0501, 0.0501], ["C", "24d", 0.2944, 0, 0.25]], "relaxed_in": "r²SCAN", "starting_structure": "a calculated one from the Materials Project"}, "values": {"unscreened_plasma_energy_of_free_electrons_eV": null, "lowest_plasmon_eV": null, "interband_onset_eV": null, "reflectance_percent": {"450 nm": 27, "550 nm": 63, "633 nm": 67, "650 nm": 69}, "permittivity_at_633_nm": {"ε1": -9.3, "ε2": 9.6}, "dip_in_reflectance": {"wavelength_nm": 420, "reflectance_percent": 17}, "interband_ε2": {"0.5 eV": 47, "0.75 eV": 50, "1 eV": 46, "1.25 eV": 30, "1.5 eV": 30, "2 eV": 9.1, "3 eV": 3.4, "5 eV": 7.1}, "plasmonic_quality_−ε1/ε2_at_633_nm": 0.97, "colour_CIELAB": {"L*": 82, "a*": -9, "b*": 33, "C*": 34}, "sunlight_absorbed_by_an_opaque_piece_percent": 42, "daylight_through_a_10_nm_film_percent": 48, "absorption_of_a_small_sphere_in_water_um2_per_um3": {"400 to 700 nm": 37, "700 to 1350 nm": 4.9}, "mean_interband_ε2_from_800_to_2500_nm": 41}, "ground_state": {"method": "r²SCAN", "program": "dft", "energy_above_hull_meV_per_atom": 70, "magnetic_order": "none"}, "notes_on_the_results": {"notes": ["In this method it is a semimetal, whose few free carriers depend on how the Fermi level is smeared. Their plasma energy comes out about 1.4 eV, which is too rough to count as a value, and the plasmon gets none either.", "Up to 8 eV, the mean ε₂ of the transitions between bands has a local peak of 7.5 at 5.1 eV. It is already over 1 at 0.3 eV, the lowest energy that is looked at, so no onset is given.", "Between 0.5 and 5 eV, a small sphere of it in water absorbs with its most prominent peak at 2.56 eV, where its cross-section for each volume is 78 μm² per μm³ and ε is −2.7 + 3.3i. The sphere's plasmon needs ε₁ near −3.5 and a small ε₂."]}, "run_times": {"this_property": ["r²SCAN single point with independent-particle optics (20 atoms, 6×6×6 k-mesh, 127 empty bands): 27 min on 4 vCPUs (Intel Xeon)."]}}